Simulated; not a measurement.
{"formula": "La4Al5Br2", "space_group": "Cmmm", "property": "Bader charges", "method": {"name": "r²SCAN, with Bader's analysis of the density", "program": "our DFT code", "known_error": "In our tests on over 100 crystals, our DFT code's and VASP's mean charges of an element differed by 0.01 e in the median, and by about 0.3 e at most, in perchlorates, where our DFT code's match a calculation with all the electrons."}, "notes": ["Sites are numbered by element in the order of the structure's list, and are given only where an element's atoms differ by 0.05 e or more.", "A Bader charge is not an oxidation state: in a salt it's usually smaller, and in an alloy it also counts how the atoms share the space.", "Our own script averages the atoms' charges, and gives any maximum of the density on a bond between two like atoms of a non-metal or metalloid to those atoms.", "Electrons between the atoms, as in an electride, count as an atom's unless the density has a maximum there."], "structure": {"cell": {"a": 16.288, "b": 17.314, "c": 4.366}, "sites": [["La", "4g", 0.2343, 0, 0], ["La", "4i", 0, 0.1352, 0], ["La", "8q", 0.1419, 0.3183, 0.5], ["Al", "4h", 0.0793, 0, 0.5], ["Al", "8p", 0.2138, 0.1844, 0], ["Al", "8q", 0.1517, 0.1323, 0.5], ["Br", "4h", 0.3767, 0, 0.5], ["Br", "4i", 0, 0.3266, 0]], "relaxed_in": "r²SCAN", "starting_structure": "a measured one from the Crystallography Open Database"}, "values": {"mean_charges_e": {"La": 1.4, "Al": -0.79, "Br": -0.82}, "charges_of_unlike_sites_e": {"Al1": -0.73, "Al2": -0.84, "Al3": -0.78, "Br1": -0.8, "Br2": -0.85}, "mean_basin_volumes_Å3": {"La": 25.6, "Al": 26.0, "Br": 37.2}}, "ground_state": {"method": "r²SCAN", "program": "our DFT code", "energy_above_hull_meV_per_atom": 0, "magnetic_order": "none"}, "run_times": {"this_property": ["Our DFT code, r²SCAN single point with Bader charges (22 atoms, 144 k-points): 25 s on 16 vCPUs (AMD EPYC)."]}}